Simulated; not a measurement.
{"formula": "Sc4Mg5", "space_group": "I4/mmm", "property": "magnetic moments under pressure", "method": {"name": "r²SCAN, from cells of slightly less and more volume with the shape and atoms relaxed, at 0 K", "program": "dft", "known_error": "In our tests of r²SCAN on three strongly magnetic metals, the net moment's fall with pressure was within 12% of the measured one in two of them, but three times too small in YFe₂, and in 29 crystals whose d ln m/d ln V was 1 or more, another meta-GGA found no magnetic order in half, and typically differed by a factor of two in the rest."}, "caution": "The crystal's structure or ground state is in some doubt; see the notes after the results.", "structure": {"cell": {"a": 9.491, "c": 4.707}, "sites": [["Sc", "8i", 0.3328, 0, 0], ["Mg", "2a", 0, 0, 0], ["Mg", "8h", 0.3352, 0.3352, 0]], "relaxed_in": "r²SCAN", "starting_structure": "a calculated one from the Alexandria database"}, "values": {"log_moment_slope_with_log_volume": 0.52, "hydrostatic_bulk_modulus_GPa": 47.7}, "ground_state": {"method": "r²SCAN", "program": "dft", "energy_above_hull_meV_per_atom": 12, "magnetic_order": "antiferromagnetic"}, "notes_on_the_results": {"notes": ["With 2% less and more volume (steps of 0.02 in ln V), and the shape and atoms relaxed, in the same magnetic order, the pressure changes by +0.99 and −0.92 GPa, which is a bulk modulus of 47.7 GPa. Each 1% of volume changes a by 0.35% and c by 0.30%.", "The integral of the spin density's size, which is 0.31 μB per atom, changes by −1.09% when squeezed and by +1.01% when stretched, so d ln m/d ln V is 0.52.", "The remaining notes are on the crystal's structure and ground state.", "DFT often gives a metal weak moments that the real one lacks, so this one's may not be real."]}, "run_times": {"this_property": ["r²SCAN relaxation in a fixed cell, 7 runs (18 atoms, 216 k-points, spin-polarised): from 27 s (1 step) to 41 s (3 steps) on 16 vCPUs (AMD EPYC), summing to 4.3 min."]}}